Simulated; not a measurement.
{"formula": "PtCuAu2", "space_group": "R3m", "property": "Bader charges", "method": {"name": "r²SCAN, with Bader's analysis of the density", "program": "our DFT code", "known_error": "In our tests on over 100 crystals, our DFT code's and VASP's mean charges of an element differed by 0.01 e in the median, and by about 0.3 e at most, in perchlorates, where our DFT code's match a calculation with all the electrons."}, "notes": ["Sites are numbered by element in the order of the structure's list, and are given only where an element's atoms differ by 0.05 e or more.", "A Bader charge is not an oxidation state: in a salt it's usually smaller, and in an alloy it also counts how the atoms share the space.", "Our own script averages the atoms' charges, and gives any maximum of the density on a bond between two like atoms of a non-metal or metalloid to those atoms.", "Electrons between the atoms, as in an electride, count as an atom's unless the density has a maximum there.", "The values leave out spin–orbit coupling."], "structure": {"cell": {"a": 2.813, "c": 27.293}, "sites": [["Pt", "3a", 0, 0, 0], ["Cu", "3a", 0, 0, 0.2587], ["Au", "3a", 0, 0, 0.5142], ["Au", "3a", 0, 0, 0.7554]], "relaxed_in": "r²SCAN", "starting_structure": "a calculated one from the Alexandria database"}, "values": {"mean_charges_e": {"Pt": -0.23, "Cu": 0.36, "Au": -0.07}, "charges_of_unlike_sites_e": {"Au1": -0.13, "Au2": 0.0}, "mean_basin_volumes_Å3": {"Pt": 16.9, "Cu": 11.2, "Au": 17.1}}, "ground_state": {"method": "r²SCAN", "program": "our DFT code", "energy_above_hull_meV_per_atom": 51, "magnetic_order": "none"}, "run_times": {"this_property": ["Our DFT code, r²SCAN single point with Bader charges (4 atoms, 3,456 k-points): 56 s on 4 vCPUs (Intel Xeon)."]}}